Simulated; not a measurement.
{"step": "Si2H6* → SiH3SiH2* + H*", "covered_by": "O*, 13 in the cell, or 13.4 a nm²", "face": "CsCl-type RuSi(110)", "about": "Part of a network of reactions for the thermal atomic layer deposition of RuSi on itself. The slab was cut from the crystal at rev-vdW-DF2's lattice (a = 2.931 Å), and is 6.3 Å thick, with its lowest 50% of atoms held and Ru and Si outermost. In rev-vdW-DF2 it had the lowest surface energy of 8 endings of 5 low-index faces that aren't polar, each in its smallest cell, at chemical potentials midway between those of the film's equilibria with its two neighbouring solids. In rev-vdW-DF2's tests of this slab with Cl, CO and an adatom, a finer k-mesh than the energies' moved an energy of adsorption by up to 0.03 eV (1.5%), a wider cell (where the site was the same) by 0.02 eV (1.1%), and more held layers by 0.04 eV (2.2%), where the percentages are of those energies' mean size. The film is taken to be this form of the crystal, though it may grow in another, or be amorphous.", "method": "Plane-wave PAW DFT in our DFT code. rev-vdW-DF2 made the structures and vibrations, from starts that learned potentials proposed, and r²SCAN+rVV10, optB88-vdW and RPBE are single points on those structures. optB88-vdW is close kin to rev-vdW-DF2, so their agreement shows little. RPBE has no dispersion, so it binds large fragments too weakly, to the slab and to each other. A star marks what is adsorbed. Energies are electronic, with no zero-point energy unless they say so. PET-MAD ran with D3 dispersion. The slab is Ru32Si32, with its lowest 32 atoms held, in a cell of 0.97 nm² by 25 Å, with a dipole correction. Its k-mesh is 2×2 shifted for structures and 3×3 for energies, which are extrapolated from a Gaussian smearing of 0.2 eV. Each energy had a search for lower electronic states. rev-vdW-DF2's also tested for a magnet, and the other methods have spin only where it found one. In a bond or a structure the slab's atoms are marked (s) and the layer's (l), and z is from the slab's highest atom under the layer alone. Atoms count as bonded within 1.22 times the sum of their covalent radii plus 0.1 Å, and hollows of different stacking aren't told apart. Wavenumbers are with the slab held still, so by the reduced mass the stretch of a bond to one of its atoms is too low, by up to about half where that atom is much the lighter. The layer is held still too, so the stretch of a heavy atom's bond to one of its light atoms can be several times too low. The layer's copies are spectators, and whatever the equation names is added to them. Every structure has that same count, which stay whole on the slab but are arranged anew, and its energy is taken against the layer alone, as its own search arranged it, which needn't be the lowest way. What is added can squeeze the spectators into the rest of a small cell, which can cost more than on a wide face at this coverage. Only a metal atom that is added, bare or in a complex, may bond to spectators, and not if one of its ligands is their like. Any other bond to one counts as another species, and so as another step. Whether such a layer would form, or last at a process's temperature, isn't tested here. Each reactant and product is at its lowest found, in a cell of its own with the whole layer. But Si2H6* was sought by landing the free molecule, so a lower form may lie behind a barrier. A path may pass through such a form, and the values still count from the given one.", "the_layer_alone_in_rev-vdW-DF2": {"copies_by_their_bonds": {"O to 2 Ru and 1 Si": 5, "O to 2 Si": 5, "O to 1 Ru and 2 Si": 2, "O to 1 Ru and 1 Si": 1}, "copies_under_a_slab_atom": 1, "it_rebuilds_the_face": "It moves atoms of the slab by up to about 1.5 Å."}, "search": "The learned potential PET-MAD began 18 scans and 40 guesses with the bonds half made, tried tops in 112 further arrangements of the spectators, and refined the lowest. DFT tried 1 of its lowest paths, and a lower one may exist. Moves between sites, of the spectators too, are taken to be faster than the step.", "known_errors": ["Against 15 barriers of small molecules on Ru, Rh, Ir and NiAl, derived from measurements (three are those of functionals that match molecular beams, one of them RPBE), the mean absolute error was 0.41 eV (46% of the mean size) in rev-vdW-DF2, 0.50 (55%) in r²SCAN+rVV10, 0.35 (39%) in optB88-vdW and 0.16 (18%) in RPBE. On average rev-vdW-DF2 put the 7 from the gas 0.56 eV (77%) too low, the 5 splittings on the surface 0.29 eV (31%) too low and the 3 recombinations 0.28 eV (22%) too high. In rev-vdW-DF2, 29 differences between them of over 0.2 eV (0.87 on average) were 58% off, and 86% had the right sign. So rev-vdW-DF2 missed our pass mark (0.2 eV and 25%, with differences under 50% off and 85% right in sign). RPBE met it. Trends between faces are barely tested. No measured case had a halogen, a precursor or a large ligand, or was on Mo or a silicide.", "That check is of clean faces. Among spectators only two values were checked, water's binding among O on Ru and CO's barrier to burning among O on Rh (with 0.44 of a layer, against the measured 0.5), and the mean absolute error was 0.18 eV (20% of the mean size) in rev-vdW-DF2, 0.33 (37%) in r²SCAN+rVV10, 0.18 (21%) in optB88-vdW and 0.27 (30%) in RPBE. These are too few for a pass.", "A lower arrangement may exist. A fragment that is no step's reactant has seldom had such a start.", "Of 161 random states and tops on covered faces, a search twice as long from another seed found one lower by over 0.1 eV for 29 (18%), by 1.12 eV at most, and only a higher one for 25. It found one for 1 of the 2 that had none.", "In 14 random cases with no spin in the narrower cells, VASP's r²SCAN+rVV10 gave the saddles' heights over their two ends within 0.008 eV of this program's on average (1.0% of their mean size), and 0.04 eV at worst."], "outcome": "The top is a saddle that was converged on DFT's forces, with a negative curvature along its mode. DFT relaxations from its two sides gave the structures before and after it. Those could stop at 0.05 eV/Å, so either may be a shelf and no true minimum. It's the highest point of a path of several stages, not all of which DFT followed.", "top_above_the_reactants_eV": {"covered": {"rev-vdW-DF2": 0.3, "r²SCAN+rVV10": 0.09, "optB88-vdW": 0.23, "RPBE": 0.6, "range": "0.51 eV, 167% of their mean size (0.21 eV without RPBE)"}, "clean": {"rev-vdW-DF2": 0.52, "r²SCAN+rVV10": 0.6, "optB88-vdW": 0.53, "RPBE": 0.57}}, "top_above_the_free_molecule_eV": {"covered": {"rev-vdW-DF2": -0.09, "r²SCAN+rVV10": -0.32, "optB88-vdW": -0.29, "RPBE": 0.85, "range": "1.17 eV, 302% of their mean size (0.23 eV without RPBE)", "signs": "differ, but only by RPBE's"}, "clean": {"rev-vdW-DF2": -2.32, "r²SCAN+rVV10": -2.54, "optB88-vdW": -2.01, "RPBE": -1.2}}, "top_above_the_products_eV": {"covered": {"rev-vdW-DF2": 0.56, "r²SCAN+rVV10": 0.66, "RPBE": 0.2}, "clean": {"rev-vdW-DF2": 0.4, "r²SCAN+rVV10": 0.42, "optB88-vdW": 0.43, "RPBE": 0.43}}, "reaction_energy_eV": {"covered": {"r²SCAN+rVV10": -0.56, "optB88-vdW": -0.04, "RPBE": 0.4, "signs": "differ, but only by RPBE's"}}, "rise_of_the_top_from_the_clean_face_eV": {"rev-vdW-DF2": 2.23, "r²SCAN+rVV10": 2.22, "optB88-vdW": 1.72, "RPBE": 2.05, "range": "0.51 eV, 25% of their mean size (0.51 eV without RPBE)", "signs": "agree"}, "rates": {"about": "By transition-state theory, at kT/h over the highest in free energy of the top and the two sides, with no tunnelling, diffusion or count of equivalent paths. Where two fragments meet, a constant is per site, and is to be multiplied by both coverages. The adsorbate's atoms vibrate harmonically on a rigid slab, with imaginary modes and those under 50 cm⁻¹ raised to that, which understates the entropy of what is loosely bound. They leave out the layer's own vibrations and the entropy of its arrangements.", "°C": [200, 300, 400], "forward": {"rev-vdW-DF2_zero_point_change_to_the_top_eV": -0.01, "rev-vdW-DF2_prefactor_over_the_top_at_300_°C_per_s": "6.7e+10", "log10_rate_constant_per_s": {"rev-vdW-DF2": [7.8, 8.3, 8.7], "r²SCAN+rVV10": [10.0, 10.1, 10.2], "optB88-vdW": [8.5, 8.9, 9.1], "RPBE": [4.6, 5.6, 6.4], "range": [5.4, 4.5, 3.8], "range_without_RPBE": [2.2, 1.8, 1.5]}}, "backward": {"rev-vdW-DF2_zero_point_change_to_the_top_eV": -0.03, "rev-vdW-DF2_prefactor_over_the_top_at_300_°C_per_s": "4.6e+12", "log10_rate_constant_per_s": {"rev-vdW-DF2": [6.9, 8.0, 8.7], "r²SCAN+rVV10": [5.9, 7.2, 8.0], "optB88-vdW": [10.0, 10.5, 10.9], "RPBE": [10.7, 11.1, 11.4], "range": [4.8, 3.9, 3.4], "range_without_RPBE": [4.1, 3.3, 2.9]}}, "from_the_gas": {"about": "Of an ideal gas that is trapped at every collision, and then either leaves or takes this step, on 15 sites a nm². It assumes a free way to where the path begins, which may be a ready hole in the layer, so the real chance may be orders of magnitude lower.", "collisions_per_site_and_s_at_10_Pa": [10000.0, 9300.0, 8600.0], "log10_chance_per_collision_if_the_way_in_is_free": {"rev-vdW-DF2": [-3.9, -3.9, -3.9], "r²SCAN+rVV10": [-1.4, -1.9, -2.1], "optB88-vdW": [-1.7, -2.1, -2.4], "RPBE": [-13.9, -12.2, -10.9], "range": [12.5, 10.3, 8.8], "range_without_RPBE": [2.5, 2.0, 1.8]}}}, "in_rev-vdW-DF2": {"apart": {"Si2H6*": "it lies clear of the slab", "H*": "H to 2 Ru", "SiH3SiH2*": "Si to 1 Ru and 1 Si"}, "along_the_path": {"before": {"eV_against_the_top_on_the_structures_mesh": -0.03, "parting_Si1–H2_Å": 1.7, "bonded": "Si to 1 Ru; H to 1 Ru"}, "top": {"eV_against_the_top_on_the_structures_mesh": 0.0, "parting_Si1–H2_Å": 2.01, "bonded": "Si to 1 Ru; H to 1 Ru"}, "after": {"eV_against_the_top_on_the_structures_mesh": -0.01, "parting_Si1–H2_Å": 2.15, "bonded": "Si to 1 Ru; H to 1 Ru"}}, "at_the_top": {"bonds_to_the_slab_Å": {"Si1–Ru(s)": [2.44], "H2–Ru(s)": [1.62]}, "own_bonds_Å": {"Si1–H3": 1.5, "Si1–H4": 1.5, "Si1–Si5": 2.37, "Si5–H6": 1.49, "Si5–H7": 1.5, "Si5–H8": 1.49}, "bader_charge_e": 0.28, "bader_charges_e": {"Si1": 1.57, "H2": -0.13, "H3": -0.64, "H4": -0.61, "Si5": 2.0, "H6": -0.64, "H7": -0.64, "H8": -0.63}, "work_function_eV": {"the_layer_alone": 5.73, "with_it": 5.68}, "wavenumbers_cm-1": "40 65 106 111 189 259 351 404 450 486 515 649 689 713 829 889 905 914 1917 2111 2128 2131 2160 2179", "to_the_nearest_spectators_Å": ["H2–O(l) 2.64", "H2–O(l) 2.96", "H6–O(l) 3.14"], "structure_Å": "Si1 0.00 0.00 1.56; H2 -0.70 -1.34 0.23; H3 1.26 -0.74 1.89; H4 0.23 1.45 1.85; Si5 -1.72 -0.79 2.99; H6 -3.07 -0.40 2.49; H7 -1.49 -0.12 4.31; H8 -1.63 -2.26 3.16; Ru(s) -0.68 -0.08 -0.78; O(l) -2.97 -0.35 -0.66; O(l) 1.35 -3.45 -0.07; O(l) -5.43 -0.44 0.43"}}, "notes": ["Si2H6* is bound differently on the clean face (Si to 2 Ru (×2); H to 1 Ru (×2)), so the two faces' values are of unlike states.", "In RPBE the reactant lies above the free molecule at this structure, so barriers and rates from that state mean little there."], "doubts": ["The barrier to getting through the layer from the gas has no estimate here, and may be what limits this step.", "Some of these results are doubtful; see the notes after them."], "notes_on_the_results": {"doubts": ["Si2H6*, with the layer, moves an atom of the slab by about 1.53 Å, so it doesn't simply lie on the face as that was cut.", "On PET-MAD 36 of 112 starts of Si2H6* broke up, so it may split where it reaches the slab, as most of those starts put it in a ready hole in the layer. Its state is only the lowest that stayed whole.", "On PET-MAD 32 of 40 starts of Si2H6* on the clean face broke up, so it may split as it lands. Its state is only the lowest that stayed whole.", "H*, with the layer, moves an atom of the slab by about 2.01 Å, so it doesn't simply lie on the face as that was cut.", "In rev-vdW-DF2 1 of 5 starts of H* didn't stay as they were. The lowest of those moved an atom of the surface by 2.4 Å, 0.47 eV above the given state.", "SiH3SiH2*, with the layer, moves an atom of the slab by about 1.86 Å, so it doesn't simply lie on the face as that was cut.", "SiH3SiH2* on the clean face is 0.63 eV higher in rev-vdW-DF2 in the lowest pose found with no bond past the usual limit.", "In rev-vdW-DF2 1 of 6 starts of SiH3SiH2* on the clean face didn't stay as they were. The lowest of those became SiH2SiH2* + H*, 0.37 eV above the given state, which may be short-lived.", "On a rigid slab the saddle has no imaginary mode, so its lowest one is left out of the rates.", "The top, with the layer, moves an atom of the slab by about 2.03 Å, so it doesn't simply lie on the face as that was cut."]}, "run_times": ["a search for a fragment's layers with the learned potential PET-MAD (84 atoms): 2,364 s on 16 vCPUs (AMD EPYC).", "anneals by molecular dynamics, and relaxations with a learned potential, and not DFT (77 atoms): 100 s on one shared H100.", "relaxations with a learned potential, and not DFT (77 atoms): 2 s on one shared H100.", "rev-vdW-DF2 relaxation of a slab in our DFT code, 5 runs (77 atoms): 63 to 113 s each on 16 vCPUs (AMD EPYC, Intel Xeon).", "rev-vdW-DF2 single point on a slab in our DFT code, with a search for lower electronic states, 4 runs (77 to 85 atoms): 57 to 746 s each on 16 vCPUs (AMD EPYC, Intel Xeon).", "a search for a fragment's poses with the learned potential PET-MAD (72 atoms): 243 s on 16 vCPUs (AMD EPYC).", "a search for a step's saddles with the learned potential PET-MAD, 2 runs (72 to 85 atoms): 737 to 1,042 s each on 16 vCPUs (AMD EPYC, Intel Xeon).", "a search for a fragment's poses among spectators with the learned potential PET-MAD (85 atoms): 1,003 s on 16 vCPUs (AMD EPYC).", "rev-vdW-DF2 search for a saddle and its ends in our DFT code, with the learned potential PET-MAD choosing the steps (85 atoms): 1,634 s on 16 vCPUs (AMD EPYC).", "r²SCAN+rVV10 single point on a slab in our DFT code, with a search for lower electronic states, 2 runs (77 to 85 atoms): 140 to 197 s each on 16 vCPUs (AMD EPYC, Intel Xeon).", "optB88-vdW single point on a slab in our DFT code, with a search for lower electronic states, 2 runs (77 to 85 atoms): 36 to 47 s each on 16 vCPUs (AMD EPYC, Intel Xeon).", "RPBE single point on a slab in our DFT code, with a search for lower electronic states, 2 runs (77 to 85 atoms): 25 to 73 s each on 16 vCPUs (AMD EPYC, Intel Xeon).", "rev-vdW-DF2 force constants of an adsorbate by finite differences in our DFT code, 2 runs (85 atoms): 229 to 328 s each on 16 vCPUs (AMD EPYC, Intel Xeon)."]}